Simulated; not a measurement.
{"formula": "Ti2NiB2", "space_group": "Cmmm", "property": "vacancy", "of": {"defect": "Ni vacancy", "charge": 0}, "method": {"name": "r²SCAN supercell, relaxed in a fixed cell", "program": "dft", "known_error": "In 25 pure metals the vacancy's energy was 0.3 eV from the measured one on average and up to 1.1 eV off; no alloy or metallic compound was checked, and of magnetic compounds only two oxides, whose O vacancies were 0.3 and 0.9 eV too high."}, "caution": "The crystal's structure or ground state is in some doubt; see the notes after the results.", "values": {"formation_energy_with_its_atom_put_in_its_element_eV": null, "element_as": null, "change_of_net_moment_muB": null}, "structure": {"cell": {"a": 2.998, "b": 10.703, "c": 3.261}, "sites": [["Ti", "4i", 0, 0.1368, 0], ["Ni", "2c", 0.5, 0, 0.5], ["B", "4j", 0, 0.2941, 0.5]], "relaxed_in": "r²SCAN", "starting_structure": "a calculated one, made by putting other elements into a structure from the Materials Project or the Crystallography Open Database and relaxing it with the learned potential PET-OMat"}, "ground_state": {"method": "r²SCAN", "program": "dft", "energy_above_hull_meV_per_atom": 24, "magnetic_order": "antiferromagnetic", "kind_of_order_is_decided_in_this_method": false}, "notes_on_the_results": {"notes": ["Its energy isn't settled. It changes the moments of atoms over 5.0 Å away by up to 0.6 μB, so the supercell has left the crystal's magnetic state. In a supercell of 80 atoms that repeats every 9.6 Å, the calculation gave 2.04 eV for the vacancy, against ferromagnetic fcc Ni (space group Fm-3m). The cell's net moment changed by 0.50 μB. A lone vacancy's energy in this crystal may be very different, so nothing here counts as a value. A learned potential (PET-OMat) gave DFT its first guess.", "The remaining notes are on the crystal's structure and ground state.", "The magnetic order is undecided, since the lowest states are too close to rank with confidence. Only some starts reach its moments, and DFT often gives such a metal moments that the real one lacks, so this one's may not be real."]}, "run_times": {"this_property": ["The learned potential PET-OMat, relaxations of a supercell with a vacancy (79 atoms, 1 defect position): 35 s on 16 vCPUs (AMD EPYC).", "r²SCAN relaxation in a fixed cell, 2 runs (24 k-points, spin-polarised, 4 steps): 1.7 min (79 atoms) and 2.3 min (80 atoms) on 16 vCPUs.", "r²SCAN single point, 3 runs (spin-polarised): from 78 s (10 atoms, 1,400 k-points) to 7.9 min (79 atoms, 175 k-points) on 16 vCPUs (AMD EPYC), summing to 10 min.", "r²SCAN single point (10 atoms, 192 k-points, spin-polarised): 45 s on 4 vCPUs (Intel Xeon).", "Together these used 4.1 vCPU-hours.", "Its runs, timed or not, include those on the perfect crystal, but not any shared ones behind its element's energy."]}}